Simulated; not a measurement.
{"title": "NH₃(g) → NH₂* + H*, at two neighbouring atoms of a step's edge (bare Si and bare Si) on otherwise H-covered Si(001)-2×1 with unrebonded SB steps", "sort": "dissociative adsorption", "process": "epitaxy on Si from the vapour, or its doping, pretreatment or contamination", "equation": "NH₃(g) → NH₂* + H*", "surface": "H-covered Si(001)-2×1 with unrebonded SB steps: a strip of the top layer, three dimers long, that repeats every eight surface spacings. The steps cross its dimer rows, and each atom of their edges keeps a dangling bond. Each dangling bond bears H, except at the reacting site. The site is two neighbouring atoms of a step's edge (Si and Si), which are bare. What it costs to uncover a site isn't counted. In the equation, * marks a group on the surface.", "molecules": ["ammonia"], "series": [{"series": "dissociative adsorption, as the face changes (reaction: NH₃(g) → NH₂* + H*; crystal: Si; cover of the other sites: H)", "what_changes": "the face", "here": "(001)-2×1 with unrebonded SB steps, at two neighbouring atoms of a step's edge (bare Si and bare Si)"}, {"series": "dissociative adsorption, as the reaction changes (crystal: Si; face: (001)-2×1 with unrebonded SB steps; cover of the other sites: H; at two neighbouring atoms of a step's edge (bare Si and bare Si))", "what_changes": "the reaction", "here": "NH₃(g) → NH₂* + H*"}], "method": {"slab": "The slab has 7 atomic layers, and was built at the bulk's r²SCAN+rVV10 lattice constants. Its lowest two layers are held, as is the underside's ending of H. The top's reconstruction and cover were chosen, and weren't tested against others. For this record DFT relaxed all but the 128 held atoms of the slab's 302 (Si₂₀₄H₉₈), in a periodic cell of 15.37 by 30.75 Å at 90° (4.73 nm²) that is 25 Å high.", "dft": "Plane-wave PAW DFT in our DFT code, with a cutoff of 510 eV (around which the plane waves fade out), the single k-point (0.25, 0.25), Gaussian smearing of 0.02 eV and a dipole correction. Each gas is one molecule in a box, at the same cutoff. Structures were converged on r²SCAN+rVV10's own forces, to 0.03 eV/Å unless a doubt says otherwise, by our optimiser, in which a learned potential only chooses the next point. Each energy is then a single point with a search for lower electronic states, magnetic ones included. The values in HSE06-D3(BJ), rev-vdW-DF2 and RPBE are such single points on r²SCAN+rVV10's structures, and not those methods' own minima or saddles. RPBE has no dispersion term, so can put a state that dispersion binds, as it does a large adsorbed molecule, far too high.", "search": "Paths were searched with the potential PET-MAD (PET-MAD-S 1.6, learned from r²SCAN without spin), with D3(BJ) added. From 2 choices of reacting atoms it relaxed 95 poses with the bonds half made, tried to climb from 1 of them to saddles, and drove the bonds from 10 other starts, and found 11 paths, repeats included. DFT puts this surface lowest with parallel spins on its two bare atoms, but the potential knows no spin and searched on the closed shell's structure, so a radical's route could have been missed. One of the lowest paths was then tried in DFT. Each saddle has a negative curvature in DFT, and was followed down on both sides. A lower path, or another reaction altogether, may exist. Any barrier between the gas and the path's start wasn't searched for in DFT.", "zero_point_terms": "They are harmonic, from the vibrations of 13 atoms at and around the reacting bonds, with all the others held. Each is for r²SCAN+rVV10's own states, and needn't suit a method whose value is between others."}, "known_errors": ["This sort of step missed our check against measurements. Against 3 measured activation energies of hydrides' and HCl's sticking on Si(001) and Ge(001), with zero-point terms added and the lowest of our mechanisms for each, r²SCAN+rVV10 was off by 0.33 eV on average (98% of their mean size), and too low in each. On the same structures the error was 0.26 eV (77%) in HSE06-D3(BJ), 0.21 eV (62%) in rev-vdW-DF2, 0.19 eV (57%) in RPBE. An apparent activation energy of sticking is only a rough measure of the saddle's energy from the gas.", "In 94 random steps of this kind, a second search with two to four times the tries found a path more than 0.1 eV lower, or one with no barrier, in 6, where barriers averaged 1.0 eV. Six slower ones hadn't ended, and neither search can find a mechanism that wasn't among its routes.", "On our structures, mostly of non-metals, VASP's single points repeated 133 of r²SCAN+rVV10's barriers to 0.008 eV on average (1% of their mean size), and 159 reaction energies to 0.012 eV (1%). A finer k-mesh moved such values by under 0.01 eV on average (under 1%), and by 0.17 eV at most.", "Energies are electronic ones, extrapolated to no smearing, with no zero-point, thermal or entropy terms and no spin–orbit coupling. They hold for this slab and coverage, and the slab's size wasn't varied for this case."], "doubts": ["Some of these results are doubtful; see the notes after them."], "reacting_bonds": {"site_and_mechanism": "NH₂ goes to a surface Si atom and H to the other", "bonds_to_form": ["N303–Si28", "H304–Si27"], "bonds_to_break": ["N303–H304"]}, "outcome": "One saddle was found on the path.", "values": [{"quantity": "barrier", "definition": "The energy of the saddle less that of the path's start.", "eV": {"r²SCAN+rVV10": 0.42, "HSE06-D3(BJ)": 0.56, "rev-vdW-DF2": 0.41, "RPBE": 0.44}, "agreement": "The slab's 3 methods with dispersion span 0.15 eV, or 36% of r²SCAN+rVV10's value.", "zero_point_term_to_add_eV": {"r²SCAN+rVV10": -0.18}}, {"quantity": "saddle's energy from the gas", "definition": "The energy of the saddle less that of the reactants apart. It's negative where the saddle lies below the gas's level.", "eV": {"r²SCAN+rVV10": -1.02, "HSE06-D3(BJ)": -0.98, "rev-vdW-DF2": -1.11, "RPBE": -0.53}, "agreement": "The slab's 3 methods with dispersion agree on the sign, and span 0.13 eV, or 13% of r²SCAN+rVV10's value. RPBE, without dispersion, has the same sign as r²SCAN+rVV10.", "zero_point_term_to_add_eV": {"r²SCAN+rVV10": -0.05}}, {"quantity": "reverse barrier", "definition": "The energy of the saddle less that of the path's end.", "eV": {"r²SCAN+rVV10": 1.46, "HSE06-D3(BJ)": 1.47, "rev-vdW-DF2": 1.34, "RPBE": 1.39}, "agreement": "The slab's 3 methods with dispersion span 0.13 eV, or 9% of r²SCAN+rVV10's value.", "zero_point_term_to_add_eV": {"r²SCAN+rVV10": -0.03}}, {"quantity": "adsorption energy", "definition": "The energy of the path's start less that of the reactants apart. It's negative where the gas binds. In that state Si28–N303 formed already, though none of the step's bonds has parted. Only places near the reacting sites were searched.", "eV": {"r²SCAN+rVV10": -1.44, "HSE06-D3(BJ)": -1.53, "rev-vdW-DF2": -1.52, "RPBE": -0.97}, "agreement": "The slab's 3 methods with dispersion agree on the sign, and span 0.09 eV, or 6% of r²SCAN+rVV10's value. RPBE, without dispersion, has the same sign as r²SCAN+rVV10.", "zero_point_term_to_add_eV": {"r²SCAN+rVV10": 0.13}}, {"quantity": "reaction energy", "definition": "The energy of the path's end less that of the reactants apart. It's negative where the step releases energy. The product is the minimum in which this path ends, and may not be the lowest.", "eV": {"r²SCAN+rVV10": -2.48, "HSE06-D3(BJ)": -2.44, "rev-vdW-DF2": -2.45, "RPBE": -1.92}, "agreement": "The slab's 3 methods with dispersion agree on the sign, and span 0.04 eV, or 2% of r²SCAN+rVV10's value. RPBE, without dispersion, has the same sign as r²SCAN+rVV10.", "zero_point_term_to_add_eV": {"r²SCAN+rVV10": -0.02}}], "rate_constants": {"about": "log₁₀ of rates in s⁻¹ over one saddle at one site, by harmonic transition-state theory. Each takes its method's energies, and r²SCAN+rVV10's quantum vibrations of the atoms that the zero-point terms cover, with those under 50 cm⁻¹ raised to that. The spread is that of the methods with dispersion. It isn't the whole error, since tunnelling, other paths, anharmonic motion and the other atoms' entropy are left out. None is given where a barrier is too low for the theory, or from a molecule that the method binds by under 3kT. They haven't been checked against measurements, and aren't rates of growth or etching.", "tables": [{"of": "From the path's start over the saddle. The molecule can desorb instead, so this doesn't rank gases by how readily they react.", "rates": [{"celsius": 400, "log10_per_second": {"r²SCAN+rVV10": 10.7, "HSE06-D3(BJ)": 9.7, "rev-vdW-DF2": 10.8, "RPBE": 10.6}, "spread_in_decades": 1.1}, {"celsius": 600, "log10_per_second": {"r²SCAN+rVV10": 11.2, "HSE06-D3(BJ)": 10.4, "rev-vdW-DF2": 11.2, "RPBE": 11.1}, "spread_in_decades": 0.8}, {"celsius": 800, "log10_per_second": {"r²SCAN+rVV10": 11.5, "HSE06-D3(BJ)": 10.9, "rev-vdW-DF2": 11.6, "RPBE": 11.4}, "spread_in_decades": 0.7}, {"celsius": 1000, "log10_per_second": {"r²SCAN+rVV10": 11.7, "HSE06-D3(BJ)": 11.2, "rev-vdW-DF2": 11.8, "RPBE": 11.7}, "spread_in_decades": 0.6}]}, {"of": "Backwards from the path's end over the saddle.", "rates": [{"celsius": 400, "log10_per_second": {"r²SCAN+rVV10": 1.4, "HSE06-D3(BJ)": 1.3, "rev-vdW-DF2": 2.3, "RPBE": 1.9}, "spread_in_decades": 1.0}, {"celsius": 600, "log10_per_second": {"r²SCAN+rVV10": 3.9, "HSE06-D3(BJ)": 3.8, "rev-vdW-DF2": 4.6, "RPBE": 4.2}, "spread_in_decades": 0.8}, {"celsius": 800, "log10_per_second": {"r²SCAN+rVV10": 5.4, "HSE06-D3(BJ)": 5.3, "rev-vdW-DF2": 6.0, "RPBE": 5.7}, "spread_in_decades": 0.7}, {"celsius": 1000, "log10_per_second": {"r²SCAN+rVV10": 6.4, "HSE06-D3(BJ)": 6.4, "rev-vdW-DF2": 6.9, "RPBE": 6.7}, "spread_in_decades": 0.5}]}]}, "notes": ["HSE06-D3(BJ)'s values are less sure, since the program warned of the saddle (dispersion reference change)."], "states": {"about": "All of these are r²SCAN+rVV10's, unless a key names another method. An atom's number is its place in the cell, and a bonded neighbour is any atom within about 1.3 times the sum of the covalent radii, which at a saddle can be a mere contact. Energies count from the surface before the step, with any arriving gas far away. An imaginary wavenumber is from DFT's curvature along a direction that the optimiser's model gave, so its size is a lower limit. Stiff vibrations are the harmonic ones above 1300 cm⁻¹, of the atoms around the reacting bonds alone. Bader's charges are left out where their basins were doubtful, and on a slab with covalent bonds between like atoms, where their signs can mislead. Löwdin's are on another scale, and are too positive by the electrons that their orbitals miss, as their mean shows. Atoms' moments are Hirshfeld's. A slab's gap and edges are those of the whole thin slab at its k-points, surface states and underside included, so they aren't the material's own. Those points omit Γ, so they can overstate even the slab's gap, and serve only to compare states. Where a molecule has no bound empty level, its LUMO is a state of its box. The dipole is the whole cell's, and is positive where its positive end is on top.", "in_order": [{"state": "the surface before the step", "is": "a minimum", "stiff_vibrations_per_cm": [2158, 2165], "bonded_neighbours_Å": {"Si27": "Si59 2.32, Si3 2.34, Si58 2.35", "Si28": "Si59 2.32, Si4 2.34, Si60 2.35"}, "loewdin_charges_e": {"Si27": 0.01, "Si28": 0.01, "mean of all atoms": 0.04}, "moments_muB": {"cell": -2.0, "Si27": -0.59, "Si28": -0.59}, "gap_eV": {"r²SCAN+rVV10": 1.11, "HSE06-D3(BJ)": 1.45}, "band_edges_from_the_vacuum_eV": {"r²SCAN+rVV10": {"highest_filled": -5.06, "lowest_empty": -3.95}, "HSE06-D3(BJ)": {"highest_filled": -5.25, "lowest_empty": -3.8}}, "dipole_e_Å": 0.43}, {"state": "the arriving gas", "is": "a molecule of NH₃", "lengths_Å": {"N303–H304": 1.01}, "stiff_vibrations_per_cm": [1670, 1671, 3473, 3592, 3595], "bonded_neighbours_Å": {"N303": "H304 1.01, H305 1.01, H306 1.01", "H304": "N303 1.01"}, "loewdin_charges_e": {"N303": -0.82, "H304": 0.33, "mean of all atoms": 0.04}, "homo_lumo_gap_eV": {"r²SCAN+rVV10": 6.23, "HSE06-D3(BJ)": 6.76}}, {"state": "the path's start", "is": "a minimum", "energy_eV": -1.44, "lengths_Å": {"N303–Si28": 1.93, "H304–Si27": 2.74, "N303–H304": 1.04}, "stiff_vibrations_per_cm": [1341, 1614, 1619, 2125, 2133, 3147, 3345, 3501], "bonded_neighbours_Å": {"Si27": "Si59 2.36, Si3 2.38, Si58 2.40", "Si28": "N303 1.93, Si59 2.34, Si4 2.34, Si60 2.37", "N303": "H305 1.02, H306 1.02, H304 1.04, Si28 1.93", "H304": "N303 1.04"}, "loewdin_charges_e": {"Si27": -0.3, "Si28": 0.35, "N303": -0.61, "H304": 0.34, "mean of all atoms": 0.04}, "gap_eV": {"r²SCAN+rVV10": 1.43, "HSE06-D3(BJ)": 1.84}, "dipole_e_Å": 0.71}, {"state": "the saddle", "is": "a saddle", "energy_eV": -1.02, "lengths_Å": {"N303–Si28": 1.84, "H304–Si27": 1.83, "N303–H304": 1.4}, "angles_deg": {"H304–N303–Si28": 102, "N303–H304–Si27": 148}, "imaginary_wavenumber_per_cm": 1296, "stiff_vibrations_per_cm": [1556, 2138, 2146, 3405, 3526], "bonded_neighbours_Å": {"Si27": "H304 1.83, Si59 2.35, Si3 2.36, Si58 2.41", "Si28": "N303 1.84, Si59 2.33, Si4 2.34, Si60 2.40", "N303": "H305 1.02, H306 1.02, Si28 1.84", "H304": "Si27 1.83"}, "loewdin_charges_e": {"Si27": -0.17, "Si28": 0.4, "N303": -0.68, "H304": 0.15, "mean of all atoms": 0.04}, "gap_eV": {"r²SCAN+rVV10": 1.76, "HSE06-D3(BJ)": 2.19}, "dipole_e_Å": 0.62}, {"state": "the path's end", "is": "a minimum", "energy_eV": -2.48, "lengths_Å": {"N303–Si28": 1.73, "H304–Si27": 1.5, "N303–H304": 3.55}, "stiff_vibrations_per_cm": [1563, 2145, 2148, 2162, 3530, 3625], "bonded_neighbours_Å": {"Si27": "H304 1.50, Si59 2.34, Si3 2.36, Si58 2.37", "Si28": "N303 1.73, Si59 2.35, Si4 2.35, Si60 2.38", "N303": "H306 1.01, H305 1.01, Si28 1.73", "H304": "Si27 1.50"}, "loewdin_charges_e": {"Si27": 0.14, "Si28": 0.52, "N303": -0.84, "H304": -0.05, "mean of all atoms": 0.04}, "gap_eV": {"r²SCAN+rVV10": 1.97, "HSE06-D3(BJ)": 2.43}, "dipole_e_Å": 0.51}]}, "structures": {"about": "Positions in Å of the reacting groups and the atoms that hold them, with the vacuum along +z. The slab is periodic in its plane, so two bonded atoms may be printed a cell apart. The minima and saddles are r²SCAN+rVV10's.", "the path's start": "Si3 8.35 15.31 14.94; Si4 10.76 15.45 14.97; Si27 7.80 13.20 13.98; Si28 11.39 13.63 13.64; Si58 5.88 13.47 12.57; Si59 9.47 13.43 12.33; Si60 13.47 13.46 12.50; N303 11.12 12.18 14.88; H304 10.10 12.10 14.99; H305 11.53 12.35 15.79; H306 11.46 11.26 14.56", "the saddle": "Si3 8.38 15.36 14.96; Si4 10.78 15.45 14.98; Si27 7.88 13.32 13.90; Si28 11.32 13.55 13.73; Si58 5.86 13.43 12.58; Si59 9.52 13.50 12.24; Si60 13.42 13.42 12.56; N303 10.64 12.23 14.81; H304 9.26 12.36 14.63; H305 10.85 12.32 15.80; H306 10.85 11.26 14.55", "the path's end": "Si3 8.40 15.40 15.00; Si4 10.81 15.44 14.99; Si27 7.76 13.48 13.78; Si28 11.43 13.49 13.82; Si58 5.77 13.49 12.50; Si59 9.61 13.38 12.35; Si60 13.43 13.49 12.51; N303 11.28 12.22 14.98; H304 7.75 12.26 14.65; H305 11.86 12.23 15.81; H306 11.08 11.27 14.70"}, "notes_on_the_results": {"doubts": ["The total spin changes between the reactants apart and the path's start. The crossing between the spin states wasn't calculated, and may lie higher or slow the step."]}, "run_times": ["relaxations with the learned potential PET-MAD and D3(BJ) (302 atoms): 51 s on 8 vCPUs (AMD EPYC).", "r²SCAN+rVV10 relaxation in our DFT code, with the learned potential PET-MAD choosing the steps, 2 runs (302 atoms): 612 to 679 s each on 16 vCPUs (AMD EPYC).", "a run of our DFT code that needed more memory, 14 runs (302 to 306 atoms): 226 to 886 s each on 16 vCPUs (AMD EPYC, Intel Xeon).", "r²SCAN+rVV10 single point in our DFT code, with a search for lower electronic states, 7 runs (302 to 306 atoms): 258 to 619 s each on 32 vCPUs (AMD EPYC, Intel Xeon).", "r²SCAN+rVV10 single point in our DFT code, with a search for lower electronic states (302 atoms): 1,069 s on 16 vCPUs (AMD EPYC).", "search for the step's paths with the learned potential PET-MAD and D3(BJ) (306 atoms): 1,074 s on 16 vCPUs (AMD EPYC).", "r²SCAN+rVV10 relaxation in our DFT code, with the learned potential PET-MAD choosing the steps, 3 runs (302 to 306 atoms): 286 to 1,056 s each on 32 vCPUs (AMD EPYC, Intel Xeon).", "r²SCAN+rVV10 relaxation of a molecule in our DFT code, with the learned potential PET-MAD choosing the steps (4 atoms): 12 s on 8 vCPUs (AMD EPYC).", "r²SCAN+rVV10 single point of a molecule in our DFT code, with a search for lower electronic states (4 atoms): 13 s on 8 vCPUs (AMD EPYC).", "r²SCAN+rVV10 search for saddles and their ends in our DFT code, with the learned potential PET-MAD choosing the steps (306 atoms): 1,734 s on 32 vCPUs (AMD EPYC).", "rev-vdW-DF2 single point of a molecule in our DFT code, with a search for lower electronic states (4 atoms): 10 s on 8 vCPUs (AMD EPYC).", "RPBE single point of a molecule in our DFT code, with a search for lower electronic states (4 atoms): 6 s on 8 vCPUs (AMD EPYC).", "HSE06-D3(BJ) single point of a molecule in our DFT code, with a search for lower electronic states (4 atoms): 11 s on 8 vCPUs (AMD EPYC).", "rev-vdW-DF2 single point in our DFT code, with a search for lower electronic states (302 atoms): 524 s on 32 vCPUs (AMD EPYC).", "RPBE single point in our DFT code, with a search for lower electronic states (302 atoms): 738 s on 16 vCPUs (AMD EPYC).", "HSE06-D3(BJ) single point in our DFT code, with a search for lower electronic states (302 atoms): 44 s on one H200.", "rev-vdW-DF2 single points on 3 structures in our DFT code, with a search for lower electronic states (306 atoms): 422 s on 32 vCPUs (AMD EPYC).", "RPBE single points on 3 structures in our DFT code, with a search for lower electronic states (306 atoms): 682 s on 16 vCPUs (AMD EPYC).", "HSE06-D3(BJ) single points on 3 structures in our DFT code, with a search for lower electronic states (306 atoms): 145 s on one H200.", "r²SCAN+rVV10 force constants by finite differences in our DFT code, 3 runs (306 atoms): 4,091 to 4,927 s each on 16 vCPUs (AMD EPYC, Intel Xeon).", "r²SCAN+rVV10 force constants by finite differences in our DFT code (4 atoms): 40 s on 8 vCPUs (AMD EPYC).", "r²SCAN+rVV10 force constants by finite differences in our DFT code (302 atoms): 2,759 s on 32 vCPUs (AMD EPYC)."]}